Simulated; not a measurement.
{"formula": "BaSF6", "space_group": "C2", "property": "Pockels effect", "method": {"name": "r²SCAN perturbation theory for χ⁽²⁾, the Raman tensors, the Born charges and the vibrations at Γ, in a clamped cell at 0 K and at low optical frequency", "program": "The DFT code, with our own scripts for combining those by Veithen, Gonze and Ghosez's formula", "known_error": "The error of these figures isn't known, since our tests against measurement counted no such run."}, "notes": ["The remaining notes are on the crystal's structure and ground state.", "The gap of a halide in r²SCAN is typically 25 to 35% too narrow, by our tests."], "caution": "The crystal's structure or ground state is in some doubt; see the notes after the results.", "structure": {"cell": {"a": 6.283, "b": 7.353, "c": 5.308, "beta": 100.02}, "sites": [["Ba", "2a", 0, 0, 0], ["S", "2b", 0, 0.5464, 0.5], ["F", "4c", 0.0593, 0.395, 0.7152], ["F", "4c", 0.1763, 0.7127, 0.8575], ["F", "4c", 0.2327, 0.0294, 0.5523]], "relaxed_in": "r²SCAN", "starting_structure": "a calculated one from the Alexandria database"}, "values": {"largest_r_pm_per_V": null, "largest_n3r_pm_per_V": null, "largest_n3r_over_the_permittivity_along_the_field_pm_per_V": null}, "ground_state": {"method": "r²SCAN", "program": "dft", "energy_above_hull_meV_per_atom": 119, "magnetic_order": "none"}, "notes_on_the_results": {"notes": ["This run failed a check, so its figures are only in these notes, as calculated, and aren't given as values. A polar vibration, at 26 cm⁻¹, is too near zero to tell whether the crystal would distort, since for such a vibration a real frequency under 30 cm⁻¹ can't be told from an imaginary one. That vibration's kinetic energy is 98% F. The polar vibrations' springs are so weak, above all that of the one at 26 cm⁻¹, that an error of 0.06 eV/Å² in the force constants could change the result by more than a quarter.", "The electrons' response keeps r²SCAN's own gap, which is about 4.9 eV on its k-mesh, though a mesh can miss the band edges. The cell is clamped, as above its acoustic resonances, so the part that a piezoelectric strain adds is left out.", "r in pm/V, with its electrons' and its ions' parts in brackets, and x along a, y along b and z normal to both: r₄₃ = −45.3 (−1.59, −43.7), r₆₁ = −15.8 (−0.61, −15.2), r₃₂ = −6.28 (−1.40, −4.87), r₄₁ = +5.84 (−1.26, +7.10), r₆₃ = −5.05 (−1.20, −3.85), r₅₂ = −2.80 (−1.07, −1.72), and the other independent entries are smaller.", "The largest coefficient for any polarisation of the light and direction of the field is 45.9 pm/V, for light polarised at θ = 45° from z and φ = 85° from x, and a field at θ = 7° from z and φ = 141° from x. The clamped permittivity along that field is 33.8.", "Of that coefficient, taken as positive, the electrons give +1.58 pm/V and the ions +44.3. The ions' largest parts come from the vibrations at 26 cm⁻¹ (+22.7 pm/V, with its kinetic energy 98% on F), 50 cm⁻¹ (+10.1 pm/V, with 59% on F and 31% on Ba) and 80 cm⁻¹ (+5.52 pm/V, with 83% on F and 11% on Ba). With the force constants stiffer by an assumed error of 0.06 eV/Å², the largest r would be about 30.7 pm/V. With them as much softer, it could change far more.", "The electrons' refractive index n at low frequency is 1.511 for light polarised along b; 1.535 at θ = 43° from z and φ = 180° from x; 1.623 at θ = 47° from z and φ = 0° from x (x lies along a, and z is normal to a and b). A field E changes the refractive index n by −n³rE/2.", "The product n³r reaches 171 pm/V, for about the same light and field as r.", "The ratio of n³r to the clamped permittivity along the field reaches 7.85 pm/V, for light polarised at θ = 41° from z and φ = 64° from x, and a field at θ = 67° from z and φ = 84° from x. There n is 1.570, the clamped permittivity is 10.4, and r is 21.2 pm/V, of which the electrons give +1.83 pm/V and the ions +19.3. The ions' largest parts come from the vibrations at 26 cm⁻¹ (+6.23 pm/V, with its kinetic energy 98% on F) and 80 cm⁻¹ (+3.62 pm/V, with 83% on F and 11% on Ba). With the force constants stiffer by an assumed error of 0.06 eV/Å², the r in the largest n³r over the permittivity would be about 16.7 pm/V. With them as much softer, it could change far more.", "The remaining notes are on the crystal's structure and ground state.", "In a separate calculation of its elastic constants at 0 K, a strain lowered the structure's energy, so it came out mechanically unstable. These values are for it undistorted.", "The crystal's relaxation moved far from the starting structure."]}, "run_times": {"this_property": ["r²SCAN DFPT Raman tensors and χ⁽²⁾ with their ground state (8 atoms, 48 k-points, 4×4×4 k-mesh for the density and further k-points of its own for the field's response): 25 s on 16 vCPUs (Intel Xeon).", "r²SCAN DFPT Γ-point phonons, permittivity and Born charges with their ground state (8 atoms, 81 k-points, further k-points of its own for the field's response): 27 s on 16 vCPUs (Intel Xeon).", "Together these used 14 vCPU-minutes."]}}